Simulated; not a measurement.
{"formula": "SrCl2", "space_group": "Fm-3m", "property": "relaxed structure and ground state", "method": {"name": "LAK", "program": "VASP 6.6.1", "in_general": "The crystal is relaxed with density functional theory in VASP, a plane-wave PAW code, using LAK, a meta-GGA functional, with spin. DFT starts from a learned potential's guess (PET-MAD or PET-OMat) where that lies near the starting structure, and from the starting structure too where the guess goes far. A few collinear magnetic orders are tried wherever a moment survives, and the relaxation keeps the starting symmetry unless such an order lowers it. All this is at 0 K, for perfectly ordered crystals, without zero-point energy, spin–orbit coupling, a Hubbard U or long-range dispersion forces. VASP gives the energies, forces and stresses, and our own optimiser moves the atoms and the cell, with the stress corrected for the finite cutoff."}, "structure": {"cell": {"a": 7.011}, "sites": [["Sr", "4a", 0, 0, 0], ["Cl", "8c", 0.25, 0.25, 0.25]], "relaxed_in": "LAK", "starting_structure": "a measured one from the Crystallography Open Database", "before_relaxation": {"space_group": "Fm-3m", "cell": {"a": 6.971}, "sites": [["Sr", "4a", 0, 0, 0], ["Cl", "8c", 0.25, 0.25, 0.25]]}}, "values": {"volume_Å3_per_atom": 28.71, "density_g_per_cm3": 3.06, "formation_energy_eV_per_atom": -2.942, "band_gap_eV": 5.84, "least_direct_gap_eV": 5.94, "magnetic_order": "none"}, "measured": ["Measured at an unlisted temperature: a = 6.971 Å (Brauer and Müller, Zeitschrift für anorganische und allgemeine Chemie 295, 218, 1958; COD 1541509). The relaxed volume is 1.7% larger."], "notes_on_the_results": {"notes": ["Relaxed SrCl₂: space group Fm-3m, 3 atoms in the primitive cell, 28.71 Å³ per atom, 3.06 g/cm³", "Neighbours: Sr has 8 Cl at 3.04 Å [SrCl₈ cube]. Cl has 4 Sr at 3.04 Å.", "Formation energy: −2.942 eV per atom, from fcc Sr (space group Fm-3m) and Cl₂ molecules.", "Magnetism: no moments survive from a start with parallel spins.", "Band gap (LAK): 5.84 eV, indirect, from X to Γ. The least direct gap is 5.94 eV, at X."]}, "run_times": {"this_calculation": ["VASP, LAK single point, 2 runs (3 atoms): 24 s (6×6×6 k-mesh) and 25 s (4×4×4 k-mesh, spin-polarised, light settings) on 4 vCPUs (AMD EPYC).", "The learned potential PET-OMat, finite-difference Hessian to precondition DFT's relaxation (3 atoms): 8 s on 4 vCPUs (AMD EPYC).", "VASP, LAK relaxation (3 atoms, 4×4×4 k-mesh, 3 steps): 59 s on 4 vCPUs (AMD EPYC).", "VASP, LAK single point with band energies (3 atoms, 5×5×5 k-mesh, bands at 65 k-points): 80 s on 4 vCPUs (AMD EPYC).", "Together these used 13 vCPU-minutes."]}}